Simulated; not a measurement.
{"formula": "Rb3Pm2DyO6", "space_group": "C2/m", "property": "band gap", "method": {"name": "HSE06, without phonons or spin–orbit coupling", "program": "our DFT code", "known_error": "In our tests on crystals other than halides to which it gave 4 to 6 eV, HSE06 missed 14 measured band gaps by 0.4 eV on average, nearly always too narrow, and 28 edges of absorption by as much, either way."}, "notes": ["Real 4f levels can lie within the gap, and absorb light below it.", "Coordinates of k are in the reciprocal axes of the conventional cell.", "The remaining notes are on the crystal's structure and ground state.", "Pm and Dy are calculated as trivalent, with their 4f electrons held in the core, so those moments and levels are left out. Their PAW files are pslibrary's, regenerated with an added f projector that was set by agreement with VASP."], "structure": {"cell": {"a": 6.179, "b": 10.703, "c": 6.853, "beta": 107.49}, "sites": [["Rb", "2a", 0, 0, 0], ["Rb", "4g", 0, 0.3342, 0], ["Pm", "4h", 0, 0.1667, 0.5], ["Dy", "2d", 0, 0.5, 0.5], ["O", "4i", 0.2354, 0, 0.6793], ["O", "8j", 0.2219, 0.3378, 0.6792]], "relaxed_in": "r²SCAN", "starting_structure": "a calculated one from the Alexandria database"}, "values": {"band_gap_eV": 4.93, "gap_type": "indirect", "valence_top_at": "Γ", "conduction_bottom_at": "zone-boundary point k = (0, 1, 0)", "least_direct_gap_eV": 5.0, "least_direct_gap_at": "zone-boundary point k = (0.5, 0.5, −0.5)"}, "ground_state": {"method": "r²SCAN", "program": "our DFT code", "energy_above_hull_meV_per_atom": 3, "band_gap_eV": 3.93, "magnetic_order_without_4f_moments": "none"}, "run_times": {"this_property": ["Our DFT code, HSE06 single point with band energies (12 atoms, 3×3×3 k-mesh, bands at 7 k-points): 89 s on 16 vCPUs (Intel Xeon)."]}}